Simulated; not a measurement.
{"material": "monolayer MoSSe (S side down) on RuAl(110)", "family": "contacts to monolayer semiconductors", "design": {"channel": "S-down-MoSSe", "contact": "RuAl", "face": null}, "system": "monolayer MoSSe (S side down) on RuAl(110)", "channel": "MoSSe (S side down)", "contact": "RuAl", "contact_structure": "B2", "contact_face": "(110)", "method": "One unstrained sheet on a slab of the contact, relaxed in r²SCAN+rVV10 by our DFT code, with 0.1 eV of Gaussian smearing, from a structure that the learned potential PET-MAD had chosen and relaxed. The free sheet's HSE06 band edges, with spin–orbit shifts from r²SCAN in VASP, are placed by the electrostatic potential at the sheet's innermost atoms. The values are the cells' weighted mean.", "check_against_measurements": {"summary": "Against published spectra of 18 monolayers on clean conductors (such as those of Bruix et al.), hole barriers were 0.20 eV off (root mean square, and 0.64 at worst), and the change from one channel to another 0.13 eV off, while three monolayer transistors' electron barriers (Xing et al. and Liu et al.) were 0.16 to 0.63 eV under the calculated ones. The change from one contact to another is much less sure: in those spectra it was 0.23 eV off, no better than predicting no change (0.20), and in devices, mostly of thicker flakes that were calculated as one sheet, it was 0.34 eV off against 0.42, a gain that rests on one laboratory's series, with only 5 of 14 large calculated changes measured at half their size or more. One more measured contact gave no result, as its relaxation didn't settle. A later comparison, with one spectrum each of MoSSe, WSSe, PtTe₂, phosphorene, arsenene and PbI₂ (such as that of Sakano et al.), was worse: their hole barriers were 0.38 eV off (0.73 for phosphorene), and a change of channel 0.41 eV, against 0.73 for predicting none. Beyond those, only the dichalcogenides of Mo and W, PtSe₂, InSe and GaSe were compared. The other properties, the metallic compounds and most of the other contacts weren't.", "properties": {"electron barrier": {"bar": "missed, with an error of 0.23 eV in a change of contact in spectra, against 0.20 for predicting no change, though it met the bar in devices and, over all the spectra, for a change of channel", "least_change_taken_as_resolved": "0.45 eV"}, "hole barrier": {"bar": "missed, with an error of 0.23 eV in a change of contact in spectra, against 0.20 for predicting no change, though it met the bar in devices and, over all the spectra, for a change of channel", "least_change_taken_as_resolved": "0.45 eV"}}, "failed": {"a barrier's change between two contacts, against spectra": "an error in a change of 0.23 eV, against a bar of 0.40 and 0.20 for predicting no change, though it beat that against devices"}}, "limits": "This is an ideal, clean and static contact to an undoped sheet, unlike a metal that is evaporated straight onto one. The free sheet's edges are moved rigidly, which leaves out the contact's screening of the gap and the mixing of their states. Barriers read from transistors can be far lower. Only pure Fe, Co and Ni have spin, and no charge density wave is looked for, though a contact's free top layer can relax into one. The sheet can shift one thin slab's work function by up to about 0.3 eV.", "notes": ["its edges are moved with the potential at its middle, so once carriers enter a band that lies on one side, the barriers can be off by about 0.3 eV"], "caution": "Some of these results are doubtful; see the notes after them.", "definitions": "The electron barrier is the sheet's conduction edge less the Fermi level, and the hole barrier the Fermi level less its valence edge. The spacing is between the two facing planes of atoms. The work of separation parts the two without letting either relax.", "free_sheet": {"structure": "Janus 2H", "lattice_A": [3.237, 3.237], "ionisation_energy_eV": 6.376, "electron_affinity_eV": 4.429}, "values": {"electron_barrier_eV": 0.662, "hole_barrier_eV": 1.285, "work_function_of_slab_underside_eV": 4.835, "vacuum_level_change_on_adding_sheet_eV": -0.562, "rigid_work_of_separation_J_per_m2": 1.649, "spacing_between_outer_planes_A": 2.249}, "cells": [{"contact_thickness": "5 planes", "contact_strains": [0.0305, -0.0336], "area_A2": 99.8, "weight": 0.5, "values": {"electron_barrier_eV": 0.671, "hole_barrier_eV": 1.276, "work_function_of_slab_underside_eV": 4.836, "vacuum_level_change_on_adding_sheet_eV": -0.555, "rigid_work_of_separation_J_per_m2": 1.671, "spacing_between_outer_planes_A": 2.246}, "largest_force_eV_per_A": 0.023, "structure_from_learned_potential": {"cell_A": [[-1.618, 8.409, 0.0], [-11.328, -2.803, 0.0], [0.0, 0.0, 28.043]], "symbols": ["Mo", "S", "Se", "Mo", "S", "Se", "Mo", "S", "Se", "Mo", "S", "Se", "Mo", "S", "Se", "Mo", "S", "Se", "Mo", "S", "Se", "Mo", "S", "Se", "Mo", "S", "Se", "Mo", "S", "Se", "Mo", "S", "Se", "Ru", "Ru", "Ru", "Ru", "Ru", "Ru", "Ru", "Ru", "Al", "Al", "Al", "Al", "Al", "Al", "Al", "Al", "Ru", "Ru", "Ru", "Ru", "Ru", "Ru", "Ru", "Ru", "Al", "Al", "Al", "Al", "Al", "Al", "Al", "Al", "Ru", "Ru", "Ru", "Ru", "Ru", "Ru", "Ru", "Ru", "Al", "Al", "Al", "Al", "Al", "Al", "Al", "Al", "Ru", "Ru", "Ru", "Ru", "Ru", "Ru", "Ru", "Ru", "Al", "Al", "Al", "Al", "Al", "Al", "Al", "Al", "Ru", "Ru", "Ru", "Ru", "Ru", "Ru", "Ru", "Ru", "Al", "Al", "Al", "Al", "Al", "Al", "Al", "Al"], "positions_A": [[-19.01, 2.465, 19.297], [-18.922, 4.326, 17.727], [-19.061, 4.319, 20.999], [-20.604, 5.284, 19.242], [-20.581, 7.157, 17.553], [-20.701, 7.151, 20.909], [-15.81, 2.477, 19.295], [-15.794, 4.396, 17.745], [-15.773, 4.312, 21.043], [-17.393, 5.243, 19.375], [-17.397, 7.095, 17.869], [-17.417, 7.156, 21.032], [-19.035, 8.075, 19.313], [-19.055, 9.906, 17.745], [-19.027, 9.94, 20.998], [-12.589, 2.491, 19.181], [-12.61, 4.455, 17.697], [-12.527, 4.301, 20.952], [-14.183, 5.266, 19.342], [-14.17, 7.096, 17.802], [-14.116, 7.173, 20.99], [-15.78, 8.067, 19.335], [-15.896, 9.874, 17.688], [-15.759, 9.974, 20.94], [-9.304, 2.453, 19.138], [-9.314, 4.42, 17.707], [-9.334, 4.281, 20.894], [-10.954, 5.292, 19.261], [-10.833, 7.114, 17.685], [-10.905, 7.154, 20.93], [-12.513, 8.058, 19.219], [-12.613, 9.881, 17.547], [-12.547, 9.963, 20.818], [-0.706, 4.225, 15.471], [-0.008, -0.09, 15.55], [-3.547, 3.575, 15.504], [-2.846, -0.781, 15.504], [-6.501, 2.848, 15.615], [-5.712, -1.379, 15.495], [-9.283, 2.102, 15.858], [-8.563, -2.089, 15.542], [-11.122, 3.844, 15.292], [-10.314, -0.357, 15.304], [-2.63, 5.951, 15.314], [-1.82, 1.734, 15.354], [-5.472, 5.269, 15.352], [-4.635, 1.035, 15.382], [-8.285, 4.607, 15.324], [-7.477, 0.324, 15.315], [-1.214, 6.307, 13.32], [-0.405, 2.102, 13.32], [-4.046, 5.606, 13.32], [-3.237, 1.402, 13.32], [-6.878, 4.905, 13.32], [-6.069, 0.701, 13.32], [-9.71, 4.204, 13.32], [-8.901, 0.0, 13.32], [-9.912, -2.453, 13.351], [-10.721, 1.752, 13.351], [-1.416, -0.35, 13.351], [-2.225, 3.854, 13.351], [-4.248, -1.051, 13.351], [-5.057, 3.153, 13.351], [-7.08, -1.752, 13.351], [-7.889, 2.453, 13.351], [0.0, 0.0, 11.214], [-0.809, 4.204, 11.214], [-2.832, -0.701, 11.214], [-3.641, 3.504, 11.214], [-5.664, -1.402, 11.214], [-6.473, 2.803, 11.214], [-8.496, -2.102, 11.214], [-9.305, 2.102, 11.214], [-10.317, -0.35, 11.207], [-11.126, 3.854, 11.207], [-1.821, 1.752, 11.207], [-2.63, 5.956, 11.207], [-4.653, 1.051, 11.207], [-5.462, 5.256, 11.207], [-7.485, 0.35, 11.207], [-8.294, 4.555, 11.207], [-0.405, 2.102, 9.104], [-1.214, 6.307, 9.104], [-3.237, 1.402, 9.104], [-4.046, 5.606, 9.104], [-6.069, 0.701, 9.104], [-6.878, 4.905, 9.104], [-8.901, 0.0, 9.104], [-9.71, 4.204, 9.104], [-10.721, 1.752, 9.093], [-9.912, -2.453, 9.093], [-2.225, 3.854, 9.093], [-1.416, -0.35, 9.093], [-5.057, 3.153, 9.093], [-4.248, -1.051, 9.093], [-7.889, 2.453, 9.093], [-7.08, -1.752, 9.093], [-0.809, 4.204, 7.0], [0.0, 0.0, 7.0], [-3.641, 3.504, 7.0], [-2.832, -0.701, 7.0], [-6.473, 2.803, 7.0], [-5.664, -1.402, 7.0], [-9.305, 2.102, 7.0], [-8.496, -2.102, 7.0], [-11.126, 3.854, 7.004], [-10.317, -0.35, 7.004], [-2.63, 5.956, 7.004], [-1.821, 1.752, 7.004], [-5.462, 5.256, 7.004], [-4.653, 1.051, 7.004], [-8.294, 4.555, 7.004], [-7.485, 0.35, 7.004]]}, "structure_after_dft": {"cell_A": [[-1.618, 8.409, 0.0], [-11.328, -2.803, 0.0], [0.0, 0.0, 28.043]], "symbols": ["Mo", "S", "Se", "Mo", "S", "Se", "Mo", "S", "Se", "Mo", "S", "Se", "Mo", "S", "Se", "Mo", "S", "Se", "Mo", "S", "Se", "Mo", "S", "Se", "Mo", "S", "Se", "Mo", "S", "Se", "Mo", "S", "Se", "Ru", "Ru", "Ru", "Ru", "Ru", "Ru", "Ru", "Ru", "Al", "Al", "Al", "Al", "Al", "Al", "Al", "Al", "Ru", "Ru", "Ru", "Ru", "Ru", "Ru", "Ru", "Ru", "Al", "Al", "Al", "Al", "Al", "Al", "Al", "Al", "Ru", "Ru", "Ru", "Ru", "Ru", "Ru", "Ru", "Ru", "Al", "Al", "Al", "Al", "Al", "Al", "Al", "Al", "Ru", "Ru", "Ru", "Ru", "Ru", "Ru", "Ru", "Ru", "Al", "Al", "Al", "Al", "Al", "Al", "Al", "Al", "Ru", "Ru", "Ru", "Ru", "Ru", "Ru", "Ru", "Ru", "Al", "Al", "Al", "Al", "Al", "Al", "Al", "Al"], "positions_A": [[-18.979, 2.477, 19.296], [-18.882, 4.332, 17.728], [-19.025, 4.33, 20.996], [-20.555, 5.284, 19.214], [-20.531, 7.186, 17.54], [-20.657, 7.16, 20.873], [-15.765, 2.482, 19.26], [-15.765, 4.415, 17.745], [-15.721, 4.311, 21.027], [-17.348, 5.26, 19.376], [-17.344, 7.069, 17.86], [-17.359, 7.161, 21.05], [-18.952, 8.068, 19.302], [-19.017, 9.911, 17.743], [-18.972, 9.948, 20.977], [-12.559, 2.484, 19.098], [-12.581, 4.481, 17.663], [-12.484, 4.28, 20.907], [-14.14, 5.279, 19.324], [-14.145, 7.1, 17.781], [-14.059, 7.177, 20.97], [-15.745, 8.05, 19.317], [-15.898, 9.844, 17.635], [-15.709, 9.981, 20.893], [-9.273, 2.473, 19.114], [-9.246, 4.428, 17.703], [-9.288, 4.279, 20.902], [-10.896, 5.274, 19.239], [-10.773, 7.098, 17.656], [-10.863, 7.152, 20.896], [-12.466, 8.053, 19.174], [-12.539, 9.869, 17.497], [-12.526, 9.968, 20.771], [-0.752, 4.213, 15.526], [0.029, -0.111, 15.528], [-3.536, 3.582, 15.472], [-2.853, -0.76, 15.512], [-6.486, 2.86, 15.682], [-5.705, -1.385, 15.502], [-9.286, 2.066, 15.865], [-8.564, -2.068, 15.528], [-11.111, 3.821, 15.257], [-10.328, -0.358, 15.27], [-2.647, 5.98, 15.28], [-1.818, 1.684, 15.333], [-5.462, 5.279, 15.326], [-4.635, 1.07, 15.366], [-8.281, 4.613, 15.306], [-7.475, 0.322, 15.294], [-1.214, 6.307, 13.302], [-0.405, 2.102, 13.302], [-4.046, 5.606, 13.302], [-3.237, 1.402, 13.302], [-6.878, 4.905, 13.302], [-6.069, 0.701, 13.302], [-9.71, 4.204, 13.302], [-8.901, 0.0, 13.302], [-9.912, -2.453, 13.359], [-10.721, 1.752, 13.359], [-1.416, -0.35, 13.359], [-2.225, 3.854, 13.359], [-4.248, -1.051, 13.359], [-5.057, 3.153, 13.359], [-7.08, -1.752, 13.359], [-7.889, 2.453, 13.359], [0.0, 0.0, 11.235], [-0.809, 4.204, 11.235], [-2.832, -0.701, 11.235], [-3.641, 3.504, 11.235], [-5.664, -1.402, 11.235], [-6.473, 2.803, 11.235], [-8.496, -2.102, 11.235], [-9.305, 2.102, 11.235], [-10.317, -0.35, 11.199], [-11.126, 3.854, 11.199], [-1.821, 1.752, 11.199], [-2.63, 5.956, 11.199], [-4.653, 1.051, 11.199], [-5.462, 5.256, 11.199], [-7.485, 0.35, 11.199], [-8.294, 4.555, 11.199], [-0.405, 2.102, 9.11], [-1.214, 6.307, 9.11], [-3.237, 1.402, 9.11], [-4.046, 5.606, 9.11], [-6.069, 0.701, 9.11], [-6.878, 4.905, 9.11], [-8.901, 0.0, 9.11], [-9.71, 4.204, 9.11], [-10.721, 1.752, 9.135], [-9.912, -2.453, 9.135], [-2.225, 3.854, 9.135], [-1.416, -0.35, 9.135], [-5.057, 3.153, 9.135], [-4.248, -1.051, 9.135], [-7.889, 2.453, 9.135], [-7.08, -1.752, 9.135], [-0.809, 4.204, 7.021], [0.0, 0.0, 7.021], [-3.641, 3.504, 7.021], [-2.832, -0.701, 7.021], [-6.473, 2.803, 7.021], [-5.664, -1.402, 7.021], [-9.305, 2.102, 7.021], [-8.496, -2.102, 7.021], [-11.126, 3.854, 7.016], [-10.317, -0.35, 7.016], [-2.63, 5.956, 7.016], [-1.821, 1.752, 7.016], [-5.462, 5.256, 7.016], [-4.653, 1.051, 7.016], [-8.294, 4.555, 7.016], [-7.485, 0.35, 7.016]]}}, {"contact_thickness": "6 planes", "contact_strains": [0.0305, -0.0336], "area_A2": 99.8, "weight": 0.5, "values": {"electron_barrier_eV": 0.653, "hole_barrier_eV": 1.295, "work_function_of_slab_underside_eV": 4.833, "vacuum_level_change_on_adding_sheet_eV": -0.568, "rigid_work_of_separation_J_per_m2": 1.626, "spacing_between_outer_planes_A": 2.252}, "largest_force_eV_per_A": 0.027, "structure_from_learned_potential": {"cell_A": [[-1.618, 8.409, 0.0], [-11.328, -2.803, 0.0], [0.0, 0.0, 30.164]], "symbols": ["Mo", "S", "Se", "Mo", "S", "Se", "Mo", "S", "Se", "Mo", "S", "Se", "Mo", "S", "Se", "Mo", "S", "Se", "Mo", "S", "Se", "Mo", "S", "Se", "Mo", "S", "Se", "Mo", "S", "Se", "Mo", "S", "Se", "Ru", "Ru", "Ru", "Ru", "Ru", "Ru", "Ru", "Ru", "Al", "Al", "Al", "Al", "Al", "Al", "Al", "Al", "Ru", "Ru", "Ru", "Ru", "Ru", "Ru", "Ru", "Ru", "Al", "Al", "Al", "Al", "Al", "Al", "Al", "Al", "Ru", "Ru", "Ru", "Ru", "Ru", "Ru", "Ru", "Ru", "Al", "Al", "Al", "Al", "Al", "Al", "Al", "Al", "Ru", "Ru", "Ru", "Ru", "Ru", "Ru", "Ru", "Ru", "Al", "Al", "Al", "Al", "Al", "Al", "Al", "Al", "Ru", "Ru", "Ru", "Ru", "Ru", "Ru", "Ru", "Ru", "Al", "Al", "Al", "Al", "Al", "Al", "Al", "Al", "Ru", "Ru", "Ru", "Ru", "Ru", "Ru", "Ru", "Ru", "Al", "Al", "Al", "Al", "Al", "Al", "Al", "Al"], "positions_A": [[-17.391, 5.245, 21.496], [-17.395, 7.098, 19.989], [-17.415, 7.159, 23.152], [-19.034, 8.077, 21.434], [-19.054, 9.909, 19.866], [-19.025, 9.942, 23.119], [-14.181, 5.268, 21.464], [-14.167, 7.097, 19.924], [-14.114, 7.174, 23.111], [-15.778, 8.069, 21.456], [-15.894, 9.876, 19.809], [-15.757, 9.975, 23.062], [-17.427, 10.888, 21.417], [-17.41, 12.806, 19.867], [-17.39, 12.722, 23.164], [-10.952, 5.295, 21.384], [-10.832, 7.116, 19.807], [-10.903, 7.157, 23.052], [-12.511, 8.06, 21.34], [-12.611, 9.883, 19.669], [-12.545, 9.964, 22.94], [-14.206, 10.902, 21.304], [-14.226, 12.865, 19.819], [-14.144, 12.711, 23.074], [-7.68, 5.27, 21.419], [-7.593, 7.131, 19.849], [-7.73, 7.126, 23.119], [-9.275, 8.091, 21.362], [-9.252, 9.963, 19.674], [-9.37, 9.957, 23.03], [-10.921, 10.865, 21.26], [-10.932, 12.832, 19.83], [-10.95, 12.693, 23.017], [-0.707, 4.226, 17.594], [-0.007, -0.089, 17.672], [-3.548, 3.574, 17.626], [-2.845, -0.781, 17.625], [-6.502, 2.848, 17.737], [-5.712, -1.378, 17.617], [-9.284, 2.102, 17.977], [-8.563, -2.089, 17.664], [-11.122, 3.845, 17.41], [-10.314, -0.356, 17.423], [-2.63, 5.951, 17.432], [-1.819, 1.734, 17.473], [-5.472, 5.269, 17.471], [-4.635, 1.034, 17.5], [-8.286, 4.606, 17.443], [-7.476, 0.324, 17.434], [-1.214, 6.307, 15.439], [-0.405, 2.102, 15.439], [-4.046, 5.606, 15.439], [-3.237, 1.402, 15.439], [-6.878, 4.905, 15.439], [-6.069, 0.701, 15.439], [-9.71, 4.204, 15.439], [-8.901, 0.0, 15.439], [-9.912, -2.453, 15.478], [-10.721, 1.752, 15.478], [-1.416, -0.35, 15.478], [-2.225, 3.854, 15.478], [-4.248, -1.051, 15.478], [-5.057, 3.153, 15.478], [-7.08, -1.752, 15.478], [-7.889, 2.453, 15.478], [0.0, 0.0, 13.349], [-0.809, 4.204, 13.349], [-2.832, -0.701, 13.349], [-3.641, 3.504, 13.349], [-5.664, -1.402, 13.349], [-6.473, 2.803, 13.349], [-8.496, -2.102, 13.349], [-9.305, 2.102, 13.349], [-10.317, -0.35, 13.317], [-11.126, 3.854, 13.317], [-1.821, 1.752, 13.317], [-2.63, 5.956, 13.317], [-4.653, 1.051, 13.317], [-5.462, 5.256, 13.317], [-7.485, 0.35, 13.317], [-8.294, 4.555, 13.317], [-0.405, 2.102, 11.201], [-1.214, 6.307, 11.201], [-3.237, 1.402, 11.201], [-4.046, 5.606, 11.201], [-6.069, 0.701, 11.201], [-6.878, 4.905, 11.201], [-8.901, 0.0, 11.201], [-9.71, 4.204, 11.201], [-10.721, 1.752, 11.236], [-9.912, -2.453, 11.236], [-2.225, 3.854, 11.236], [-1.416, -0.35, 11.236], [-5.057, 3.153, 11.236], [-4.248, -1.051, 11.236], [-7.889, 2.453, 11.236], [-7.08, -1.752, 11.236], [-0.809, 4.204, 9.119], [0.0, 0.0, 9.119], [-3.641, 3.504, 9.119], [-2.832, -0.701, 9.119], [-6.473, 2.803, 9.119], [-5.664, -1.402, 9.119], [-9.305, 2.102, 9.119], [-8.496, -2.102, 9.119], [-11.126, 3.854, 9.085], [-10.317, -0.35, 9.085], [-2.63, 5.956, 9.085], [-1.821, 1.752, 9.085], [-5.462, 5.256, 9.085], [-4.653, 1.051, 9.085], [-8.294, 4.555, 9.085], [-7.485, 0.35, 9.085], [-1.214, 6.307, 7.0], [-0.405, 2.102, 7.0], [-4.046, 5.606, 7.0], [-3.237, 1.402, 7.0], [-6.878, 4.905, 7.0], [-6.069, 0.701, 7.0], [-9.71, 4.204, 7.0], [-8.901, 0.0, 7.0], [-9.912, -2.453, 7.016], [-10.721, 1.752, 7.016], [-1.416, -0.35, 7.016], [-2.225, 3.854, 7.016], [-4.248, -1.051, 7.016], [-5.057, 3.153, 7.016], [-7.08, -1.752, 7.016], [-7.889, 2.453, 7.016]]}, "structure_after_dft": {"cell_A": [[-1.618, 8.409, 0.0], [-11.328, -2.803, 0.0], [0.0, 0.0, 30.164]], "symbols": ["Mo", "S", "Se", "Mo", "S", "Se", "Mo", "S", "Se", "Mo", "S", "Se", "Mo", "S", "Se", "Mo", "S", "Se", "Mo", "S", "Se", "Mo", "S", "Se", "Mo", "S", "Se", "Mo", "S", "Se", "Mo", "S", "Se", "Ru", "Ru", "Ru", "Ru", "Ru", "Ru", "Ru", "Ru", "Al", "Al", "Al", "Al", "Al", "Al", "Al", "Al", "Ru", "Ru", "Ru", "Ru", "Ru", "Ru", "Ru", "Ru", "Al", "Al", "Al", "Al", "Al", "Al", "Al", "Al", "Ru", "Ru", "Ru", "Ru", "Ru", "Ru", "Ru", "Ru", "Al", "Al", "Al", "Al", "Al", "Al", "Al", "Al", "Ru", "Ru", "Ru", "Ru", "Ru", "Ru", "Ru", "Ru", "Al", "Al", "Al", "Al", "Al", "Al", "Al", "Al", "Ru", "Ru", "Ru", "Ru", "Ru", "Ru", "Ru", "Ru", "Al", "Al", "Al", "Al", "Al", "Al", "Al", "Al", "Ru", "Ru", "Ru", "Ru", "Ru", "Ru", "Ru", "Ru", "Al", "Al", "Al", "Al", "Al", "Al", "Al", "Al"], "positions_A": [[-17.37, 5.282, 21.493], [-17.369, 7.096, 19.977], [-17.382, 7.181, 23.17], [-18.976, 8.086, 21.426], [-19.038, 9.929, 19.87], [-18.997, 9.968, 23.102], [-14.164, 5.305, 21.448], [-14.177, 7.13, 19.912], [-14.082, 7.208, 23.089], [-15.774, 8.084, 21.439], [-15.922, 9.878, 19.764], [-15.735, 10.008, 23.025], [-17.405, 10.916, 21.387], [-17.4, 12.846, 19.864], [-17.364, 12.746, 23.15], [-10.92, 5.297, 21.357], [-10.794, 7.116, 19.769], [-10.886, 7.177, 23.009], [-12.49, 8.084, 21.29], [-12.572, 9.898, 19.611], [-12.546, 9.991, 22.895], [-14.201, 10.918, 21.231], [-14.226, 12.912, 19.785], [-14.124, 12.72, 23.034], [-7.671, 5.303, 21.418], [-7.57, 7.154, 19.841], [-7.72, 7.158, 23.113], [-9.249, 8.111, 21.325], [-9.225, 10.011, 19.652], [-9.354, 9.982, 22.993], [-10.915, 10.901, 21.231], [-10.884, 12.861, 19.827], [-10.929, 12.708, 23.019], [-0.743, 4.21, 17.609], [0.03, -0.119, 17.634], [-3.538, 3.572, 17.596], [-2.852, -0.761, 17.624], [-6.484, 2.864, 17.788], [-5.712, -1.384, 17.615], [-9.289, 2.052, 17.959], [-8.568, -2.072, 17.632], [-11.109, 3.815, 17.378], [-10.329, -0.362, 17.395], [-2.644, 5.971, 17.407], [-1.813, 1.681, 17.461], [-5.464, 5.281, 17.45], [-4.638, 1.062, 17.489], [-8.284, 4.608, 17.429], [-7.476, 0.325, 17.415], [-1.214, 6.307, 15.428], [-0.405, 2.102, 15.428], [-4.046, 5.606, 15.428], [-3.237, 1.402, 15.428], [-6.878, 4.905, 15.428], [-6.069, 0.701, 15.428], [-9.71, 4.204, 15.428], [-8.901, 0.0, 15.428], [-9.912, -2.453, 15.464], [-10.721, 1.752, 15.464], [-1.416, -0.35, 15.464], [-2.225, 3.854, 15.464], [-4.248, -1.051, 15.464], [-5.057, 3.153, 15.464], [-7.08, -1.752, 15.464], [-7.889, 2.453, 15.464], [0.0, 0.0, 13.343], [-0.809, 4.204, 13.343], [-2.832, -0.701, 13.343], [-3.641, 3.504, 13.343], [-5.664, -1.402, 13.343], [-6.473, 2.803, 13.343], [-8.496, -2.102, 13.343], [-9.305, 2.102, 13.343], [-10.317, -0.35, 13.328], [-11.126, 3.854, 13.328], [-1.821, 1.752, 13.328], [-2.63, 5.956, 13.328], [-4.653, 1.051, 13.328], [-5.462, 5.256, 13.328], [-7.485, 0.35, 13.328], [-8.294, 4.555, 13.328], [-0.405, 2.102, 11.223], [-1.214, 6.307, 11.223], [-3.237, 1.402, 11.223], [-4.046, 5.606, 11.223], [-6.069, 0.701, 11.223], [-6.878, 4.905, 11.223], [-8.901, 0.0, 11.223], [-9.71, 4.204, 11.223], [-10.721, 1.752, 11.232], [-9.912, -2.453, 11.232], [-2.225, 3.854, 11.232], [-1.416, -0.35, 11.232], [-5.057, 3.153, 11.232], [-4.248, -1.051, 11.232], [-7.889, 2.453, 11.232], [-7.08, -1.752, 11.232], [-0.809, 4.204, 9.129], [0.0, 0.0, 9.129], [-3.641, 3.504, 9.129], [-2.832, -0.701, 9.129], [-6.473, 2.803, 9.129], [-5.664, -1.402, 9.129], [-9.305, 2.102, 9.129], [-8.496, -2.102, 9.129], [-11.126, 3.854, 9.124], [-10.317, -0.35, 9.124], [-2.63, 5.956, 9.124], [-1.821, 1.752, 9.124], [-5.462, 5.256, 9.124], [-4.653, 1.051, 9.124], [-8.294, 4.555, 9.124], [-7.485, 0.35, 9.124], [-1.214, 6.307, 7.024], [-0.405, 2.102, 7.024], [-4.046, 5.606, 7.024], [-3.237, 1.402, 7.024], [-6.878, 4.905, 7.024], [-6.069, 0.701, 7.024], [-9.71, 4.204, 7.024], [-8.901, 0.0, 7.024], [-9.912, -2.453, 7.032], [-10.721, 1.752, 7.032], [-1.416, -0.35, 7.032], [-2.225, 3.854, 7.032], [-4.248, -1.051, 7.032], [-5.057, 3.153, 7.032], [-7.08, -1.752, 7.032], [-7.889, 2.453, 7.032]]}}], "notes_on_the_results": {"notes": ["the sheet is polar, so its ionisation energy and affinity are those of the side that faces the contact; on the free sheet's far side the vacuum level differs from that side's by −0.74 eV, in r²SCAN", "the sheet is chemically bound, by over 1 J/m², so mixed states may lie in its gap, and the barriers only say where the free sheet's edges would lie"]}, "run_times": ["starting structure from the learned potential PET-MAD, 2 runs (113 to 129 atoms): 48 to 51 s each on 16 vCPUs (Intel Xeon).", "r²SCAN+rVV10 relaxation in our DFT code, 2 runs (113 to 129 atoms): 554 to 703 s each on 60 vCPUs (Intel Xeon).", "r²SCAN+rVV10 single point in our DFT code, 2 runs (113 to 129 atoms): 140 to 231 s each on 60 vCPUs (Intel Xeon).", "r²SCAN+rVV10 single points on the whole and its two parts in our DFT code, 2 runs (113 to 129 atoms): 172 to 212 s each on 60 vCPUs (Intel Xeon)."]}